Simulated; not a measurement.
{"formula": "FePO4", "space_group": "Cmcm", "property": "core-level shift in X-ray photoemission", "of": {"line": "O 1s", "reference": "IrO₂, in space group 136"}, "method": {"name": "r²SCAN without a U or spin–orbit coupling, with a core electron taken out of one atom in a supercell of 96 atoms, and the valence electrons relaxed (ΔSCF). Our own script subtracts the reference crystal's result", "program": "VASP 6.6.1, with our DFT code and pydefect 0.10.1 for a charged supercell's images", "known_error": "Our only tests on magnets were ten lines of Fe, Co, Ni, NiO, Co₃Sn₂S₂, CuBi₂O₄ and VN (to which r²SCAN gives moments), of which divalent Cu's lay 1.5 eV below the measured one, and the others from 0.7 below to 0.4 above, while in ionic oxides without moments most lines were about 1 eV too high."}, "notes": ["The spins were started in the crystal's antiferromagnetic order, but without its U. The reference, IrO₂, is calculated with no moments allowed, so any shift includes what the moments themselves do.", "The hole leaves the supercell charged. The screening part includes a correction of +0.43 eV for its periodic images, with the electrons' permittivity of 4.3 to 5.2 that our DFT code gives in PBEsol+U.", "Counted from the valence band's top, as the known error's measurements of such crystals are too, a shift tells as much of that top as of the atom's charge. Counted from the Fermi level, as most spectra are, the line would lie higher by up to that top's real distance from the conduction band. The top is r²SCAN's, whose error differs between kinds of state, so a small shift between two crystals with unlike tops may be the functional's.", "The sites of O are numbered as the structure lists them, and a value without a site is the mean over its atoms.", "A positive shift is a higher binding energy than the reference's. The initial-state part is from the level's depth in the ground state, and the screening part is positive where the hole is screened less well than in the reference. Satellites, vibrations and surfaces are left out.", "The level's depth is from the crystal's own cell, and the screening part from two runs of the supercell with the same settings, with the hole and without. There the hole's atom is a species of its own, and the others may have softer PAW files.", "The reference was calculated at its measured structure.", "The remaining notes are on the crystal's structure and ground state.", "In our tests on oxides, the gap in r²SCAN with a U missed measured ones by 0.5 eV on average, and was about as often too wide as too narrow.", "r²SCAN+U can choose the wrong magnetic order, or give one to a crystal that really has none."], "caution": "The crystal's structure or ground state is in some doubt; see the notes after the results.", "structure": {"cell": {"a": 5.233, "b": 7.805, "c": 6.363}, "sites": [["Fe", "4a", 0, 0, 0], ["P", "4c", 0, 0.3491, 0.25], ["O", "8f", 0, 0.2423, 0.0511], ["O", "8g", 0.2432, 0.4659, 0.25]], "relaxed_in": "r²SCAN+U (U = 2.5 eV on Fe)", "starting_structure": "a calculated one from the Materials Project"}, "values": {"binding_energy_from_the_valence_band_top_eV": 529.14, "binding_energy_shift_eV": -0.86, "initial_state_part_eV": -2.85, "screening_part_eV": 1.99, "binding_energy_from_the_valence_band_top_by_site_eV": {"O1": 528.87, "O2": 529.4}, "binding_energy_shift_by_site_eV": {"O1": -1.13, "O2": -0.6}, "initial_state_part_by_site_eV": {"O1": -3.18, "O2": -2.53}, "screening_part_by_site_eV": {"O1": 2.06, "O2": 1.92}, "counted_from": "the valence band's top", "reference_counted_from": "the Fermi level"}, "ground_state": {"method": "r²SCAN+U", "program": "our DFT code", "energy_above_hull_meV_per_atom": 0, "magnetic_order": "antiferromagnetic"}, "notes_on_the_results": {"notes": ["The remaining notes are on the crystal's structure and ground state.", "In rougher runs, whose k-points may differ, another magnetic order has nearly the lowest one's energy, and a gap in r²SCAN+U that is about 0.3 eV narrower."]}, "run_times": {"this_property": ["Our DFT code, PBEsol+U DFPT permittivity and Born charges with their ground state (12 atoms, 144 k-points, 576-point k-mesh for the field's response in a reduced basis, spin-polarised): 2.8 min on 16 vCPUs (AMD EPYC).", "pydefect, image-charge correction: 2 s on 4 vCPUs (AMD EPYC).", "Its runs, timed or not, include those on its reference."]}}